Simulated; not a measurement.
{"material": "amorphous Sc₀.₉P₀.₁O₁.₆ on GaN", "family": "amorphous insulators on GaN and silicon carbide", "design": {"channel": "GaN", "host": "Sc", "guest": "P", "share": 0.1, "nitrogen": 0}, "what": "one cell of amorphous Sc₀.₉P₀.₁O₁.₆", "formula": "Sc36O64P4", "method": "Quenched from the melt with the learned potential PET-MAD, which also gave the vibrations, and relaxed with its cell in r²SCAN (our DFT code). The gap with vibrations is from one snapshot, so its difference from the gap at rest is noisy. A gap is at Γ. It passes over one filled level for every 20 anions, and up to as many empty ones that are spread over fewer than ten atoms. Our DFT code is version 0.2.0, and VASP is version 6.6.1, in our patched build r10. PET-MAD gives forces in two ways, as the gradient of its energy and by a quicker direct prediction, which needn't agree with it. This cell was quenched with the gradient, and the glasses in the method's own check against measurements with the direct forces. The optical permittivity is from r²SCAN in VASP.", "check_against_measurements": {"summary": "Barriers for holes were compared with 18 photoemission values from three groups, mostly of simple oxides on GaN. A change of insulator within one group's values was 0.63 eV off, against 1.03 eV for predicting no change, but among the metal oxides alone it was hardly better than predicting no change. Barriers for electrons failed the same check (1.6 eV off, no better than no change), and oxynitrides, the interface's own dipole and the other properties are unchecked.", "properties": {"barrier for holes": {"bar": "missed, with an error in a change of 0.63 eV, where 0.5 was allowed and predicting no change gives 1.03", "least_change_taken_as_resolved": "0.65 eV"}}, "failed": {"barrier for electrons": "an error in a change of 1.63 eV, against a bar of 0.50 and 1.60 for predicting no change"}}, "known_limit": "Against 12 measured cases on GaN and SiC, ten of this method's conduction edges were within about 0.8 eV, as often high as low. MgO's was about 3 eV too low, and that of an oxide of Al and Ti 1.5 eV too high. So a change in the barrier for electrons between insulators was no better than predicting none.", "caveats": ["By our own rule, a cell is partly crystallised if its cations' strongest Bragg peak is over half a perfect crystal's. Glassy ones have 0.15 to 0.4 of it, and some lie between.", "The hybrid's gaps of these glasses can miss those of real films by about 2 eV either way. Silica's is 9.9 eV against a measured 8.9 (Afanas'ev and Stesmans, 2000), and MgO's barriers on GaN are 2.3 eV for holes and 0.1 for electrons, against a measured 1.2 and 2.8 (Supardan and colleagues, 2019)."], "quench_ps": 13.8, "partly_crystallised": false, "density_g_cm3": 3.402, "optical_permittivity_zz": 3.786, "gap_ev": {"r2scan": 4.536, "hse06": 5.768, "dielectric_dependent_pbe0": 6.668, "dielectric_dependent_pbe0_with_vibrations": 6.38}, "cations": {"P": {"anions_around": 4.0, "median_bond_angstrom": 1.537}, "Sc": {"anions_around": 5.722, "median_bond_angstrom": 2.102}}, "largest_force_left_ev_angstrom": 0.019, "structure_from_learned_potential": {"lattice_angstrom": [[11.06, 0.0, 0.0], [0.0, 11.06, 0.0], [0.0, 0.0, 11.06]], "sites_fractional": [["O", 0.1497, 0.1354, 0.529], ["Sc", 0.796, 0.6835, 0.5841], ["Sc", 0.7686, 0.8084, 0.288], ["Sc", 0.5872, 0.5824, 0.8192], ["O", 0.5681, 0.9381, 0.677], ["O", 0.6159, 0.2297, 0.6916], ["O", 0.7589, 0.531, 0.4907], ["Sc", 0.5031, 0.1576, 0.5597], ["Sc", 0.3334, 0.1437, 0.8579], ["Sc", 0.2473, 0.2953, 0.5493], ["O", 0.346, 0.1785, 0.6724], ["O", 0.7144, 0.4364, 0.7813], ["Sc", 0.7152, 0.2125, 0.3392], ["Sc", 0.881, 0.4157, 0.8517], ["O", 0.385, 0.7344, 0.1676], ["O", 0.4856, 0.7783, 0.4232], ["O", 0.3605, 0.6269, 0.5582], ["O", 0.9528, 0.2591, 0.7833], ["Sc", 0.3904, 0.6499, 0.3367], ["O", 0.7818, 0.2431, 0.9551], ["Sc", 0.6269, 0.2917, 0.864], ["P", 0.3975, 0.4984, 0.5956], ["O", 0.3718, 0.4246, 0.4824], ["O", 0.0898, 0.9, 0.5907], ["O", 0.2891, 0.0813, 0.029], ["Sc", 0.6905, 0.378, 0.5968], ["O", 0.5277, 0.4973, 0.6398], ["Sc", 0.6967, 0.5264, 0.3152], ["O", 0.2831, 0.9793, 0.8055], ["Sc", 0.5837, 0.8517, 0.848], ["O", 0.0787, 0.3676, 0.1705], ["O", 0.6331, 0.06, 0.4564], ["Sc", 0.2617, 0.0944, 0.365], ["O", 0.5084, 0.5063, 0.3047], ["O", 0.8563, 0.3098, 0.5355], ["O", 0.0092, 0.0158, 0.768], ["O", 0.3762, 0.0029, 0.4877], ["Sc", 0.9952, 0.6675, 0.7804], ["O", 0.8551, 0.464, 0.0309], ["O", 0.8959, 0.552, 0.6917], ["O", 0.7911, 0.8034, 0.0912], ["Sc", 0.1898, 0.4651, 0.8298], ["Sc", 0.8774, 0.3063, 0.1257], ["O", 0.6254, 0.9123, 0.2279], ["Sc", 0.2578, 0.009, 0.6267], ["O", 0.0309, 0.5212, 0.8824], ["P", 0.1448, 0.4218, 0.2823], ["O", 0.4481, 0.7284, 0.7918], ["O", 0.8955, 0.0311, 0.58], ["P", 0.975, 0.9418, 0.6562], ["O", 0.0004, 0.6662, 0.5129], ["O", 0.1674, 0.6632, 0.7386], ["Sc", 0.4576, 0.3361, 0.3219], ["O", 0.5712, 0.2062, 0.2342], ["O", 0.5984, 0.305, 0.4576], ["O", 0.4865, 0.915, 0.9991], ["O", 0.8548, 0.1473, 0.2399], ["O", 0.5299, 0.4409, 0.9225], ["O", 0.0546, 0.4957, 0.3585], ["Sc", 0.957, 0.4774, 0.5226], ["O", 0.191, 0.3155, 0.3577], ["O", 0.3791, 0.2124, 0.4294], ["O", 0.0068, 0.1843, 0.0398], ["O", 0.3057, 0.8317, 0.6296], ["O", 0.2506, 0.5051, 0.2394], ["Sc", 0.8984, 0.6262, 0.0903], ["Sc", 0.0298, 0.7005, 0.324], ["Sc", 0.283, 0.7944, 0.8131], ["Sc", 0.1772, 0.2099, 0.0975], ["O", 0.4834, 0.2051, 0.9464], ["O", 0.1384, 0.0849, 0.2297], ["Sc", 0.5705, 0.7733, 0.1113], ["Sc", 0.5082, 0.9459, 0.3595], ["O", 0.7677, 0.3703, 0.2572], ["Sc", 0.4663, 0.1278, 0.1155], ["O", 0.3584, 0.2798, 0.1565], ["Sc", 0.1808, 0.7239, 0.5518], ["O", 0.7599, 0.9244, 0.8922], ["O", 0.0873, 0.3714, 0.601], ["O", 0.6558, 0.712, 0.6914], ["Sc", 0.9147, 0.1257, 0.9022], ["Sc", 0.4817, 0.7799, 0.6072], ["O", 0.7445, 0.8207, 0.472], ["Sc", 0.2328, 0.6437, 0.0923], ["O", 0.8964, 0.8299, 0.6854], ["O", 0.2247, 0.7933, 0.9881], ["O", 0.3821, 0.0076, 0.2389], ["O", 0.8603, 0.6361, 0.2706], ["O", 0.6247, 0.7038, 0.948], ["O", 0.2871, 0.5312, 0.9638], ["Sc", 0.3241, 0.9087, 0.0813], ["O", 0.0635, 0.6577, 0.145], ["O", 0.9372, 0.9612, 0.0184], ["O", 0.2111, 0.7203, 0.3755], ["Sc", 0.7177, 0.9597, 0.5762], ["Sc", 0.987, 0.2148, 0.6117], ["P", 0.8483, 0.8617, 0.9789], ["O", 0.3137, 0.442, 0.6912], ["O", 0.9483, 0.8696, 0.2879], ["O", 0.2428, 0.2994, 0.9154], ["Sc", 0.3872, 0.3821, 0.0048], ["O", 0.9165, 0.7512, 0.9263], ["O", 0.6447, 0.6773, 0.2347], ["Sc", 0.9736, 0.0242, 0.1971]]}, "structure_after_r2scan": {"lattice_angstrom": [[11.076, 0.211, 0.034], [0.211, 11.052, 0.01], [0.034, 0.01, 11.034]], "sites_fractional": [["O", 0.1511, 0.1368, 0.5266], ["Sc", 0.79, 0.6827, 0.5832], ["Sc", 0.7696, 0.8087, 0.287], ["Sc", 0.5834, 0.5801, 0.8218], ["O", 0.5661, 0.9378, 0.6765], ["O", 0.619, 0.2268, 0.6907], ["O", 0.7576, 0.5318, 0.4895], ["Sc", 0.5038, 0.1606, 0.56], ["Sc", 0.3377, 0.1467, 0.8566], ["Sc", 0.246, 0.2978, 0.5475], ["O", 0.3447, 0.1823, 0.6707], ["O", 0.7141, 0.4332, 0.7796], ["Sc", 0.7171, 0.2117, 0.3406], ["Sc", 0.884, 0.418, 0.8445], ["O", 0.3874, 0.7392, 0.1712], ["O", 0.4859, 0.78, 0.426], ["O", 0.3615, 0.6289, 0.5586], ["O", 0.9506, 0.2542, 0.7802], ["Sc", 0.3959, 0.6546, 0.3392], ["O", 0.7812, 0.2371, 0.9607], ["Sc", 0.6298, 0.2893, 0.8641], ["P", 0.3942, 0.4979, 0.5947], ["O", 0.3684, 0.4266, 0.4806], ["O", 0.0857, 0.8996, 0.5928], ["O", 0.2949, 0.0846, 0.0265], ["Sc", 0.6889, 0.3762, 0.5957], ["O", 0.5229, 0.4909, 0.6417], ["Sc", 0.6971, 0.5276, 0.3139], ["O", 0.2828, 0.9845, 0.8042], ["Sc", 0.579, 0.8511, 0.8493], ["O", 0.0807, 0.3697, 0.1662], ["O", 0.6344, 0.0615, 0.4575], ["Sc", 0.265, 0.1001, 0.3628], ["O", 0.5097, 0.5065, 0.3045], ["O", 0.8544, 0.3095, 0.5284], ["O", 0.004, 0.9987, 0.7798], ["O", 0.3793, 0.0049, 0.4885], ["Sc", 0.9925, 0.6674, 0.7737], ["O", 0.8567, 0.4617, 0.0259], ["O", 0.8931, 0.5505, 0.6903], ["O", 0.789, 0.7951, 0.0891], ["Sc", 0.1954, 0.4738, 0.8362], ["Sc", 0.8725, 0.3034, 0.1216], ["O", 0.6275, 0.9167, 0.2256], ["Sc", 0.2583, 0.0116, 0.6253], ["O", 0.0304, 0.5225, 0.8794], ["P", 0.1466, 0.4203, 0.2776], ["O", 0.4443, 0.7313, 0.7946], ["O", 0.893, 0.0362, 0.5897], ["P", 0.9706, 0.9391, 0.6611], ["O", 0.0014, 0.6647, 0.5155], ["O", 0.1669, 0.6669, 0.7413], ["Sc", 0.458, 0.3366, 0.32], ["O", 0.5752, 0.2055, 0.2334], ["O", 0.597, 0.3058, 0.4579], ["O", 0.4874, 0.9188, 0.003], ["O", 0.8593, 0.1464, 0.2422], ["O", 0.5298, 0.4385, 0.9238], ["O", 0.0566, 0.496, 0.3558], ["Sc", 0.9544, 0.4779, 0.5176], ["O", 0.1907, 0.3107, 0.3531], ["O", 0.3819, 0.2145, 0.4285], ["O", 0.0096, 0.1797, 0.0407], ["O", 0.3021, 0.833, 0.629], ["O", 0.2526, 0.4993, 0.2364], ["Sc", 0.9057, 0.6217, 0.0866], ["Sc", 0.03, 0.699, 0.3236], ["Sc", 0.2776, 0.7996, 0.815], ["Sc", 0.1783, 0.2095, 0.097], ["O", 0.487, 0.2043, 0.9455], ["O", 0.1449, 0.0773, 0.2258], ["Sc", 0.5717, 0.7753, 0.1123], ["Sc", 0.513, 0.9474, 0.3629], ["O", 0.7656, 0.3688, 0.2554], ["Sc", 0.475, 0.1226, 0.1154], ["O", 0.3606, 0.2754, 0.1581], ["Sc", 0.1797, 0.7252, 0.5526], ["O", 0.7523, 0.9178, 0.8923], ["O", 0.082, 0.3699, 0.5961], ["O", 0.6494, 0.7063, 0.6909], ["Sc", 0.9174, 0.1235, 0.904], ["Sc", 0.48, 0.7814, 0.6088], ["O", 0.7409, 0.8231, 0.4717], ["Sc", 0.2382, 0.6498, 0.0974], ["O", 0.8892, 0.8299, 0.6814], ["O", 0.2278, 0.8003, 0.9929], ["O", 0.3876, 0.0106, 0.2409], ["O", 0.8623, 0.6339, 0.2672], ["O", 0.6219, 0.7005, 0.9483], ["O", 0.2917, 0.5357, 0.9684], ["Sc", 0.323, 0.9147, 0.0874], ["O", 0.067, 0.6597, 0.1443], ["O", 0.9239, 0.9606, 0.0228], ["O", 0.2109, 0.718, 0.3748], ["Sc", 0.7182, 0.9611, 0.5804], ["Sc", 0.986, 0.2153, 0.606], ["P", 0.844, 0.8589, 0.9791], ["O", 0.3074, 0.4447, 0.6881], ["O", 0.9471, 0.8683, 0.2871], ["O", 0.2463, 0.3046, 0.9169], ["Sc", 0.3891, 0.3796, 0.0088], ["O", 0.9208, 0.752, 0.9249], ["O", 0.6417, 0.6825, 0.2423], ["Sc", 0.9782, 0.0219, 0.1965]]}, "run_times": ["r²SCAN and HSE06 on the channel's crystal in our DFT code (4 atoms): 11 s on 16 vCPUs (Intel Xeon).", "melt and quench of the insulator on the channel with PET-MAD, 10 runs (286 atoms): 876 to 4,459 s each on 16 vCPUs (AMD EPYC, Intel Xeon).", "r²SCAN relaxation of the stack in our DFT code, 10 runs (376 atoms): 408 to 824 s each on 16 vCPUs (AMD EPYC, Intel Xeon).", "melt, quench and vibrations of the glass with PET-MAD, on its energy's gradient, 6 runs (104 atoms): 3,085 to 3,233 s each on 4 vCPUs (AMD EPYC).", "r²SCAN relaxation of the glass in our DFT code, 6 runs (104 atoms): 100 to 239 s each on 16 vCPUs (AMD EPYC).", "levels of the glass in our DFT code, once with HSE06 and twice with dielectric-dependent PBE0, 6 runs (104 atoms): 228 to 340 s each on 16 vCPUs (AMD EPYC, Intel Xeon)."]}